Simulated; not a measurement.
{"formula": "MgSb2O2(PO4)2", "space_group": "P1", "property": "orbital make-up of the electronic states", "method": {"name": "r²SCAN, with Löwdin's projections of the states", "program": "our DFT code", "known_error": "In our tests on 61 crystals, our DFT code and VASP agreed within 0.05 eV on a centre and 1 point on a share nine times in ten, but another choice of orbitals often changes a share by 10 to 60% of itself, and typically moves a centre by 0.1 eV, or by 0.3 for an early metal's d and 0.7 for a metal's p."}, "notes": ["Our DFT code projects the states on free atoms' orbitals, made orthogonal by Löwdin's method, and our own script averages over energy, so counts and shares are approximate.", "A shell's centre is the mean energy of the middle 80% of its filled states, over all its element's atoms, and its marks are the means around their 10% and 90% points. Its count includes its share of the bonds, so a formally empty shell has one too.", "What a shell has below the lowest energy that is counted, as in the 2s bands of N, O and F, is left out, so its count can be short.", "Energies are from the valence-band top, and states are counted down to −12 eV, or −17 for Sb 5s. A shell may have gaps between its marks, so its centre is a mean and needn't be a level. Weight in a distant band can pull a mark far out, and the centre too.", "The shares of the highest filled and the lowest empty state are means over any states that are degenerate with them. Those within 0.3 eV can differ, since a flatter band nearby can outweigh that state.", "The rest of the states lies in shells that aren't named, such as most elements' outer s, or in no orbital, as between the atoms. Most metals' empty p shells aren't projected on, so their neighbours' counts and shares take in part of that weight.", "These states are calculated without spin–orbit coupling, which would split Sb 5p.", "The remaining notes are on the crystal's structure and ground state.", "The gap in r²SCAN is typically 20 to 30% too narrow, by our tests."], "caution": "The crystal's structure or ground state is in some doubt; see the notes after the results.", "structure": {"cell": {"a": 5.412, "b": 5.403, "c": 7.944, "alpha": 105.78, "beta": 108.21, "gamma": 93.18}, "sites": [["Mg", "1a", 0, 0, 0], ["Sb", "1a", 0.2627, 0.5949, 0.7933], ["Sb", "1a", 0.2805, 0.6499, 0.3492], ["P", "1a", 0.5624, 0.2006, 0.0175], ["P", "1a", 0.9112, 1.0099, 0.5657], ["O", "1a", 0.017, 0.8879, 0.7267], ["O", "1a", 0.0559, 0.9284, 0.4254], ["O", "1a", 0.1518, 0.6816, -0.0003], ["O", "1a", 0.342, 0.5389, 0.5716], ["O", "1a", 0.3587, 0.2132, 0.1107], ["O", "1a", 0.5015, 0.3497, 0.87], ["O", "1a", 0.5719, 0.9079, 0.9093], ["O", "1a", 0.6156, 0.9263, 0.4713], ["O", "1a", 0.8485, 0.2858, 0.1429], ["O", "1a", 0.9533, 0.3065, 0.6511]], "relaxed_in": "r²SCAN", "starting_structure": "a calculated one from the Materials Project"}, "values": {"filled_shells": {"Sb 5s": {"electrons_per_atom": 1.2, "centre_eV": -6.45, "lower_mark_eV": -10.7, "upper_mark_eV": -0.2}, "Sb 5p": {"electrons_per_atom": 1.2, "centre_eV": -5.28, "lower_mark_eV": -8.7, "upper_mark_eV": -1.6}, "P 3p": {"electrons_per_atom": 1.1, "centre_eV": -5.9, "lower_mark_eV": -8.1, "upper_mark_eV": -3.3}, "O 2p": {"electrons_per_atom": 5.1, "centre_eV": -3.43, "lower_mark_eV": -7.5, "upper_mark_eV": -1.2}}, "shares_within_0.3_eV_of_the_valence_band_top_percent": {"O 2p": 59, "Sb 5s": 27, "Sb 5p": 7, "P 3p": 1, "the rest": 6}, "shares_within_0.3_eV_of_the_conduction_band_bottom_percent": {"Sb 5s": 34, "O 2p": 26, "Sb 5p": 18, "P 3p": 3, "the rest": 19}, "shares_of_the_highest_filled_state_percent": {"O 2p": 62, "Sb 5s": 25, "Sb 5p": 6, "P 3p": 1, "the rest": 5}, "shares_of_the_lowest_empty_state_percent": {"Sb 5s": 33, "O 2p": 24, "Sb 5p": 17, "P 3p": 3, "the rest": 23}}, "ground_state": {"method": "r²SCAN", "program": "our DFT code", "energy_above_hull_meV_per_atom": 125, "magnetic_order": "none"}, "notes_on_the_results": {"notes": ["The remaining notes are on the crystal's structure and ground state.", "Learned potentials relaxed some other structures of this formula and put them higher, and DFT didn't calculate them, so one may still be lower."]}, "run_times": {"this_property": ["Our DFT code, r²SCAN single point with density of states (15 atoms, 100 k-points, 968-point k-mesh for the density of states): 84 s on 16 vCPUs (AMD EPYC)."]}}